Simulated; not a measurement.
{"formula": "Rb2CaBe2Se4", "space_group": "C2/m", "property": "refractive index and optical absorption", "method": {"name": "r²SCAN+rVV10 by independent particles, moved to HSE06's gap, without excitons, local fields, phonons or spin–orbit coupling", "program": "dft", "known_error": "In our tests on 54 crystals with direct gaps over 1.2 eV, it missed the refractive index measured below the gap by 3% on average, while Abbe numbers were about a quarter too high, and absorption near the edge was often only half the measured."}, "notes": ["The onsets share the error of HSE06's gap. In our tests on 150 semiconductors to which it gave 1 to 4 eV, HSE06 missed the measured gap by 0.3 eV on average, and was up to about 1 eV too narrow in ionic ones.", "The remaining notes are on the crystal's structure and ground state.", "The gap in r²SCAN+rVV10 is typically 20 to 30% too narrow, by our tests."], "values": {"refractive_index_at_long_wavelengths": 2.13, "electronic_permittivity": 4.54, "refractive_index_at_589_nm": 2.21, "refractive_index_at_589_nm_by_polarisation": {"nearly perpendicular to the ab plane": 2.19, "at 6° from a": 2.23, "along b": 2.23}, "birefringence_at_long_wavelengths": 0.036, "birefringence_at_589_nm": 0.043, "abbe_number": 19, "onset_of_direct_absorption_at_1_per_μm_eV": 3.75, "onset_above_band_gap_eV": 0.44, "onset_of_direct_absorption_at_10_per_μm_eV": 4.51, "direct_absorption_at_589_nm_per_μm": 0, "efficiency_of_an_ideal_solar_cell_0.5_μm_thick_by_direct_absorption_percent": 0.8}, "structure": {"cell": {"a": 15.325, "b": 3.958, "c": 8.004, "beta": 110.07}, "sites": [["Rb", "4i", 0.1291, 0, 0.5362], ["Ca", "2a", 0, 0, 0], ["Be", "4i", 0.3256, 0, 0.0322], ["Se", "4i", 0.2076, 0, 0.1472], ["Se", "4i", 0.4655, 0, 0.2285]], "relaxed_in": "r²SCAN+rVV10", "starting_structure": "a calculated one from the Alexandria database"}, "ground_state": {"method": "r²SCAN+rVV10", "program": "dft", "energy_above_hull_meV_per_atom": 35, "magnetic_order": "none"}, "notes_on_the_results": {"notes": ["Every transition is moved up by 0.47 eV, which makes the least direct gap 3.37 eV, as in HSE06. The band gap in HSE06 is 3.31 eV, and without phonons nothing is absorbed between the two.", "The transition across r²SCAN+rVV10's least direct gap, at Γ, is weak: its Kane energy 2|p|²/m is 0.95 eV, as a mean over polarisations. The first transition at that point whose mean Kane energy is 1 eV or more lies 0.50 eV higher.", "Direct absorption that is under 1 per μm, but can still matter in a thick piece, begins at the least direct gap of 3.37 eV.", "Some polarisation reaches 1 per μm at 3.41 eV, and at 4.04 eV all of them do, a spread of 0.63 eV. The first polarisation lies along b and the last perpendicular to the bc plane, 90° apart. In between, the strongest absorption falls back to 1.2 per μm, at 3.59 eV.", "Up to 10 eV, the mean ε₂, smoothed by 0.1 eV, has a peak of 8.5 at 7.2 eV."]}, "run_times": {"this_property": ["HSE06 single point with band energies (9 atoms, 48 k-points, bands at 5 k-points): 23 s on 16 vCPUs (Intel Xeon).", "r²SCAN+rVV10 single point with independent-particle optics (9 atoms, 80 k-points, 95 bands, k·p interpolation between the k-points): 71 s on 4 vCPUs (Intel Xeon).", "r²SCAN+rVV10 single point with independent-particle optics (9 atoms, 80 k-points, 1 k-point for the optics, 24 empty bands): 41 s on 4 vCPUs (Intel Xeon).", "Together these used 14 vCPU-minutes."]}}